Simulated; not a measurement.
{"formula": "BiIrCl6", "space_group": "C2", "property": "orbital make-up of the electronic states", "method": {"name": "r²SCAN+rVV10, with Löwdin's projections of the states", "program": "our DFT code", "known_error": "In our tests on 61 crystals, our DFT code and VASP agreed within 0.05 eV on a centre and 1 point on a share nine times in ten, but another choice of orbitals often changes a share by 10 to 60% of itself, and typically moves a centre by 0.1 eV, or by 0.3 for an early metal's d and 0.7 for a metal's p."}, "notes": ["Our DFT code projects the states on free atoms' orbitals, made orthogonal by Löwdin's method, and our own script averages over energy, so counts and shares are approximate.", "A shell's centre is the mean energy of the middle 80% of its filled states, over all its element's atoms, and its marks are the means around their 10% and 90% points. Its count includes its share of the bonds, so a formally empty shell has one too.", "Energies are from the valence-band top, and states are counted down to −12 eV, or −17 for Bi 6s, Bi 6p and Cl 3p. A shell may have gaps between its marks, so its centre is a mean and needn't be a level. Weight in a distant band can pull a mark far out, and the centre too.", "The shares of the highest filled and the lowest empty state are means over any states that are degenerate with them. Those within 0.3 eV can differ, since a flatter band nearby can outweigh that state.", "The rest of the states lies in shells that aren't named, such as most elements' outer s, or in no orbital, as between the atoms. Most metals' empty p shells aren't projected on, so their neighbours' counts and shares take in part of that weight.", "These states are calculated without spin–orbit coupling, which would split Bi 6p and Ir 5d.", "The remaining notes are on the crystal's structure and ground state.", "Without spin–orbit coupling, the gap in r²SCAN+rVV10 of a compound of Pb, Bi or Po can be far wider than the real one, as it is in PbTe and Bi₂Te₃.", "With spin–orbit coupling a gap in r²SCAN+rVV10 is usually too narrow, so it needn't be nearer the real one than the gap without."], "structure": {"cell": {"a": 6.519, "b": 11.321, "c": 6.152, "beta": 110.72}, "sites": [["Bi", "2a", 0, 0, 0], ["Ir", "2a", 0, 0.3318, 0], ["Cl", "4c", 0.2179, 0.3291, 0.7655], ["Cl", "4c", 0.2236, 0.4785, 0.2448], ["Cl", "4c", 0.2278, 0.1879, 0.2484]], "relaxed_in": "r²SCAN+rVV10", "starting_structure": "a calculated one from the Open Quantum Materials Database"}, "values": {"filled_shells": {"Bi 6s": {"electrons_per_atom": 2.0, "centre_eV": -10.07, "lower_mark_eV": -13.7, "upper_mark_eV": -2.6}, "Bi 6p": {"electrons_per_atom": 1.8, "centre_eV": null, "lower_mark_eV": null, "upper_mark_eV": -2.4}, "Ir 5d": {"electrons_per_atom": 7.4, "centre_eV": -2.45, "lower_mark_eV": -5.4, "upper_mark_eV": -0.2}, "Cl 3p": {"electrons_per_atom": 5.3, "centre_eV": -3.4, "lower_mark_eV": -5.5, "upper_mark_eV": -1.6}}, "shares_within_0.3_eV_of_the_valence_band_top_percent": {"Ir 5d": 52, "Cl 3p": 43, "Bi 6s": 4, "the rest": 1}, "shares_within_0.3_eV_of_the_conduction_band_bottom_percent": {"Ir 5d": 43, "Cl 3p": 31, "Bi 6p": 18, "the rest": 9}, "shares_of_the_highest_filled_state_percent": {"Ir 5d": 48, "Cl 3p": 47, "Bi 6s": 5, "the rest": 1}, "shares_of_the_lowest_empty_state_percent": {"Ir 5d": 46, "Cl 3p": 29, "Bi 6p": 17, "the rest": 9}}, "ground_state": {"method": "r²SCAN+rVV10", "program": "our DFT code", "energy_above_hull_meV_per_atom": 40, "magnetic_order": "none"}, "notes_on_the_results": {"notes": ["Part of Bi 6p lies far down, among the s bands, which pull its lower mark down to −15.7 eV, and can pull its centre too, which comes out at −5.88 eV, so neither is given as a value."]}, "run_times": {"this_property": ["Our DFT code, r²SCAN+rVV10 single point with density of states (8 atoms, 5×5×5 k-mesh, 1,210-point k-mesh for the density of states): 41 s on 16 vCPUs (Intel Xeon)."]}}